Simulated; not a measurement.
{"formula": "BaRh6Bi4", "space_group": "P-6m2", "property": "plasma frequency and Fermi velocity", "method": {"name": "r²SCAN", "program": "The DFT code and BoltzTraP2 26.3.1", "known_error": "In our tests on 28 metals, its plasma frequencies missed the measured ones by 13% in the median and were mostly too high, most of all in the magnets Fe and FeSn, at 1.7 and 2.6 times the measured."}, "notes": ["BoltzTraP2 interpolated the bands from 228 irreducible k-points. The sums over the Fermi surface are at 300 K, without spin–orbit coupling. The plasma frequency is Drude's, unscreened. All electrons are taken to have one mean free path λ, which isn't calculated. Correlations that make electrons heavier are left out."], "structure": {"cell": {"a": 7.808, "c": 4.247}, "sites": [["Ba", "1a", 0, 0, 0], ["Rh", "3j", 0.5378, 0.4622, 0], ["Rh", "3k", 0.2064, 0.7936, 0.5], ["Bi", "1c", "1/3", "2/3", 0], ["Bi", "3k", 0.8079, 0.1921, 0.5]], "relaxed_in": "r²SCAN", "starting_structure": "a calculated one from the Alexandria database"}, "values": {"plasma_frequency_eV": 2.83, "rms_fermi_velocity_1e5_m_per_s": 3.51, "resistivity_times_mean_free_path_1e-16_ohm_m2": 24.0, "lowest_plasma_frequency_eV": 2.72, "highest_plasma_frequency_eV": 3.02, "resistivity_times_mean_free_path_along_best_axis_1e-16_ohm_m2": 21.7, "resistivity_times_mean_free_path_along_worst_axis_1e-16_ohm_m2": 25.3}, "ground_state": {"method": "r²SCAN", "program": "dft", "energy_above_hull_meV_per_atom": 100, "magnetic_order": "none"}, "notes_on_the_results": {"notes": ["The plasma frequency is 2.72 eV in the ab plane and 3.02 along c, with a root mean square of 2.83. On their own k-mesh, these sums have 0.51 states per eV and atom at the Fermi level.", "The resistivity times λ is 25.3 × 10⁻¹⁶ Ω m² in the ab plane and 21.7 along c, with a harmonic mean of 24.0."]}, "run_times": {"this_property": ["r²SCAN single point with band energies (11 atoms, 225 k-points, bands at 42 k-points): 52 s on 4 vCPUs (Intel Xeon).", "r²SCAN single point with band energies, 4 runs (11 atoms, 225 k-points): from 21 s (bands at 228 k-points) to 76 s (bands at 320 k-points) on 16 vCPUs (Intel Xeon), summing to 3.0 min.", "BoltzTraP2, band interpolation and Boltzmann transport, 3 runs (11 atoms): from 2 s (5 bands, 42 irreducible k-points) to 4 s (6 bands, 228 irreducible k-points) on 4 vCPUs (Intel Xeon), summing to 9 s.", "Together these used 52 vCPU-minutes."]}}